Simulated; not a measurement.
{"formula": "CaFe2In9", "space_group": "P6/mmm", "property": "electric field gradients and quadrupole couplings", "method": {"name": "r²SCAN", "program": "dft", "known_error": "In our tests on 74 crystals, none a known magnet or with a U, 83 quadrupole couplings lay typically 10% from the measured ones, but small ones can be far off, and in four salts with nearly degenerate d orbitals Fe's Mössbauer splittings were mostly 1.6 to 3 times too large."}, "notes": ["The gradients are for atoms at rest. Vzz is the tensor's principal value of largest size. A coupling is the size of eQVzz/h, for the isotope's tabulated quadrupole moment Q (Stone, IAEA, INDC(NDS)-0833, 2021). A site's number counts its element's sites in the structure's order.", "Spin–orbit coupling is left out, which can move the gradients at and beside In. In our tests it moved some heavy elements' by next to nothing, and Bi's in Bi₂Se₃ by over half.", "The remaining notes are on the crystal's structure and ground state.", "r²SCAN puts the magnetic metals Cr, Fe and Co too low in energy beside many of their compounds, so one that has been made can seem unstable, most of all where that element is among its competing phases.", "r²SCAN can give a metal moments that are too large, or that the real one lacks, and can choose the wrong order."], "caution": "Some of these results are doubtful; see the notes after them.", "structure": {"cell": {"a": 8.926, "c": 4.095}, "sites": [["Ca", "1a", 0, 0, 0], ["Fe", "2c", "1/3", "2/3", 0], ["In", "3f", 0.5, 0, 0], ["In", "6m", 0.2024, 0.4048, 0.5]], "relaxed_in": "r²SCAN", "starting_structure": "a calculated one from the Alexandria database"}, "values": {"sites": {"Ca": {"Vzz_1e21_V_per_m2": -0.61, "asymmetry": 0.55, "isotope": "43Ca", "quadrupole_coupling_size_MHz": 0.602, "highest_NQR_line_MHz": 0.125}, "Fe": {"Vzz_1e21_V_per_m2": 4.42, "asymmetry": 0.25}, "In1": {"Vzz_1e21_V_per_m2": -26.6, "asymmetry": 0.14, "Vzz_axis": "at right angles to c (towards a neighbouring Fe)", "isotope": "115In", "quadrupole_coupling_size_MHz": 497, "highest_NQR_line_MHz": 82.8}, "In2": {"Vzz_1e21_V_per_m2": 3.85, "asymmetry": 0.52, "Vzz_axis": "at right angles to c", "isotope": "115In", "quadrupole_coupling_size_MHz": 71.9, "highest_NQR_line_MHz": 11.7}}}, "ground_state": {"method": "r²SCAN", "program": "dft", "energy_above_hull_meV_per_atom": 118, "magnetic_order": "antiferromagnetic"}, "notes_on_the_results": {"notes": ["By Löwdin's projections, In1's p orbital along the axis of Vzz holds 0.89 electrons, and the two across it 0.60 each on average; In2's p orbital along the axis of Vzz holds 0.64 electrons, and the two across it 0.74 each on average. These counts move charge from anions to cations, so they compare only between sites with like neighbours, and to about 0.03 electron. In our tests such counts followed large changes of a gradient, but not always those of about 10%.", "At Ca and Fe, a coarser mesh of k-points may change the gradient by up to a quarter, or by 0.04 × 10²¹ V/m² where it is small.", "The gradients are those of the magnetic state, whose order, uneven filling of the orbitals or slight distortion can give a site a gradient or an asymmetry that the structure's symmetry forbids. Where it makes a site's atoms differ, the largest is given. Vzz runs from −26.6 to −24.5 at In1 and from +2.75 to +3.85 at In2. An NQR line leaves out the hyperfine field of that order, which would split it.", "The remaining notes are on the crystal's structure and ground state.", "In its magnetic order, a distortion strains the crystal by up to 0.4% and shifts atoms by up to 0.03 Å, which is averaged out in the structure that is given."]}, "run_times": {"this_property": ["r²SCAN single point with electric field gradients, 2 runs (24 atoms, spin-polarised): 34 s (180 k-points) and 3.1 min (330 k-points) on 16 vCPUs.", "r²SCAN single point (24 atoms, 180 k-points, spin-polarised): 2.2 min on 16 vCPUs (Intel Xeon).", "Together these used 93 vCPU-minutes."]}}